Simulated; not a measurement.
{"formula": "Nb2VSn", "space_group": "P4_2/mmc", "property": "relaxed structure and formation energy", "method": {"name": "r²SCAN", "program": "dft", "known_error": "On magnetic metals in our tests, it missed measured formation enthalpies by 0.08 eV per atom and volumes by 2% on average. Its competing phases and elements may have used any of our builds. Put on one zero, their energies agreed within 0.13 meV per atom in nine of ten, but about one magnetic run in fifty ended in another state."}, "notes": ["A learned potential took the relaxation's first steps, and DFT finished it. No distortion of lower symmetry was looked for, except any that an order of spins or orbitals brings, so the crystal may be unstable against one.", "The values with spin–orbit coupling rest on a further run, with no atom moved and the spins started along c. All the others leave it out.", "The hull is built from a list of measured and predicted phases of these elements, in the same method. Most of those were relaxed by a learned potential and then loosely by DFT, which in a few left the potential's cell as it was.", "In our tests the cohesive energies of 22 transition metals missed by 0.4 eV per atom on average, and a compound carries its elements' errors in proportion.", "The states at the Fermi level are averaged over about 0.1 eV.", "The formation energy is relative to bcc Nb, bcc V and grey Sn.", "Our list of phases has no other structure of this formula, so none was compared.", "r²SCAN puts grey tin, the reference for Sn, about 0.1 eV per atom too far below white tin, the metal (against the real difference in Mehl et al., arXiv:2010.07168). So a metal's formation energy can be about 0.1 eV too high for each Sn atom, as our fit to measured intermetallics also finds, with a wide scatter. That changes its energy above the hull only where elemental Sn is a competing phase.", "r²SCAN can give a metal moments that are too large, or that the real one lacks, and can choose the wrong order."], "values": {"formation_energy_eV_per_atom": -0.156, "energy_above_hull_meV_per_atom": 44, "cohesive_energy_eV_per_atom": 5.36, "band_gap_eV": 0.0, "states_at_fermi_level_per_eV_per_atom": 1.31, "unenhanced_sommerfeld_coefficient_mJ_per_K2_per_mol_of_atoms": 3.09, "density_g_per_cm3": 8.27, "volume_Å3_per_atom": 17.85, "magnetic_order": "antiferromagnetic", "kind_of_order_is_decided_in_this_method": true, "net_moment_μB_per_formula_unit": 0.0, "formation_energy_with_spin_orbit_eV_per_atom": -0.156, "band_gap_with_spin_orbit_eV": 0.0, "states_at_fermi_level_with_spin_orbit_per_eV_per_atom": 1.31, "dimensions_of_bonding": 3, "is_polar": false, "nearest_neighbours_Å": {"Nb–Nb": 2.59, "V–V": 2.61, "Nb–Sn": 2.92}, "neighbours": {"Nb": "6 Nb (1 at 2.59, 1 at 2.64 and 4 at 3.19 Å), 4 Sn (2 at 2.92 and 2 at 2.93 Å) and 4 V at 3.21 Å", "V": "2 V at 2.61 Å (180° apart), 4 Sn at 2.92 Å and 8 Nb at 3.21 Å", "Sn": "8 Nb (4 at 2.92 and 4 at 2.93 Å) and 4 V at 2.92 Å [icosahedron]"}, "lowest_mixture_of_other_formulas": [{"formula": "Nb3Sn", "space_group": "Pm-3n", "share_of_atoms": 0.667, "formation_energy_eV_per_atom": -0.226, "structure_is_from": "the Materials Project"}, {"formula": "V3Sn", "space_group": "Pm-3n", "share_of_atoms": 0.333, "formation_energy_eV_per_atom": -0.147, "structure_is_from": "the Materials Project"}], "energy_above_that_mixture_meV_per_atom": 44}, "structure": {"cell": {"a": 5.23, "c": 5.22}, "sites": [["Nb", "4j", 0.2475, 0, 0], ["V", "2f", 0.5, 0.5, 0.25], ["Sn", "2c", 0, 0.5, 0]], "relaxed_in": "r²SCAN", "before_relaxation": {"source": "a calculated one from the Open Quantum Materials Database", "space_group": "P4_2/mmc", "cell": {"a": 5.225, "c": 5.204}, "sites": [["Nb", "4j", 0.252, 0, 0], ["V", "2f", 0.5, 0.5, 0.25], ["Sn", "2c", 0, 0.5, 0]]}}, "run_times": {"relaxation_and_ground_state": ["The learned potential PET-OMat, first guess at the structure, which DFT may not use (8 atoms): 11 s on 4 vCPUs (AMD EPYC).", "r²SCAN single point, 10 runs: from 8 s (8 atoms, 250 k-points, light settings) to 48 s (8 atoms, 588 k-points, spin-polarised) on 4 vCPUs (Intel Xeon), summing to 3.8 min.", "r²SCAN single point, 9 runs (spin-polarised): from 12 s (16 atoms, 5×5×5 k-mesh, light settings) to 45 s (16 atoms, 320 k-points) on 16 vCPUs, summing to 3.8 min.", "r²SCAN relaxation, 4 runs (spin-polarised): from 22 s (8 atoms, 250 k-points, 6 steps) to 2.8 min (32 atoms, 64 k-points, 8 steps) on 16 vCPUs (Intel Xeon), summing to 4.2 min.", "r²SCAN single point with band energies (16 atoms, 320 k-points, bands at 108 k-points, spin-polarised): 54 s on 16 vCPUs (Intel Xeon).", "r²SCAN single point with density of states (16 atoms, 64 k-points, 512-point k-mesh for the density of states, spin-polarised): 37 s on 16 vCPUs (Intel Xeon).", "r²SCAN+SOC single point with density of states (16 atoms, 64 k-points, 512-point k-mesh for the density of states): 98 s on 16 vCPUs (Intel Xeon).", "Together these used 3.2 vCPU-hours."]}}